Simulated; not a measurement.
{"formula": "LaS", "space_group": "Fm-3m", "property": "surface energy and work function", "of": {"face": "(1 1 0)", "termination": "half a plane of LaS, with LaS at 2.07 Å beneath it as cut"}, "method": {"name": "r²SCAN+rVV10 on a slab", "program": "dft", "known_error": "In our r²SCAN tests, work functions were 0.2 eV too low on average and up to 0.7 (37 faces of 16 crystals), and five elements' mean surface energies within 21% of measurement; compounds' are untested."}, "notes": ["The surface stress is rough: in our test on one face of a metal, it went from 0.8 to 1.9 N/m with the mesh and the thickness.", "The cut leaves half of one plane on each side, and a face that ends in a whole plane can have very different values.", "The cut breaks 16.4 La–S (2.93 Å) bonds per nm², for the two new faces together.", "The slab is bare and stoichiometric. A learned potential (PET-OMat) chose its cut and starting positions, from which r²SCAN+rVV10 relaxed it. A reconstruction may have been missed, and no other thickness was tried."], "values": {"surface_energy_J_per_m2": 1.19, "work_function_eV": 2.0, "tensile_surface_stress_averaged_over_directions_N_per_m": 0.8, "outer_atoms_move_out_from_slab_middle_A": {"La": -0.28, "S": 0.04}}, "measured": ["Measured on LaS (phase not stated): work function 3.73 eV (1500 K, thermionic emission)."], "structure": {"cell": {"a": 5.866}, "sites": [["La", "4a", 0, 0, 0], ["S", "4b", 0.5, 0.5, 0.5]], "relaxed_in": "r²SCAN+rVV10", "starting_structure": "a measured one from the Crystallography Open Database", "slab": {"atoms": 32, "thickness_A": 16.6, "surface_cell": {"a": 5.87, "b": 8.3, "gamma": 90.0}}}, "ground_state": {"method": "r²SCAN+rVV10", "program": "dft", "energy_above_hull_meV_per_atom": 0, "magnetic_order": "none"}, "notes_on_the_results": {"notes": ["Another cut of this face gives 1.3 J/m²."]}, "run_times": {"this_property": ["The learned potential PET-OMat, first guess at the structure, which DFT may not use (2 atoms): 11 s on 4 vCPUs (AMD EPYC).", "The learned potential PET-OMat, screening and relaxations of candidate slabs, 3 runs (at most 112 atoms): from 21 s (1 face) to 33 s (7 faces) on 16 vCPUs, summing to 77 s.", "r²SCAN+rVV10 relaxation in a fixed cell, 5 runs (cell with vacuum): from 9 s (10 atoms, 81 k-points, 4 steps) to 36 s (32 atoms, 35 k-points, 5 steps) on 16 vCPUs (AMD EPYC), summing to 1.9 min.", "r²SCAN+rVV10 single point, 6 runs: from 17 s (2 atoms, 4,508 k-points) to 47 s (4 atoms, 2,240 k-points) on 4 vCPUs (AMD EPYC), summing to 3.1 min.", "r²SCAN+rVV10 single point, 4 runs (cell with vacuum): from 15 s (10 atoms, 196 k-points) to 40 s (20 atoms, 112 k-points) on 16 vCPUs (AMD EPYC), summing to 1.9 min.", "Together these used 94 vCPU-minutes.", "These runs were for 5 cuts of its faces together."]}}